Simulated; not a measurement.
{"title": "Infrared bands before and after a step. Dissociative adsorption, on bare monoclinic ZrO₂(-111): HfCl₄ dissociates at its bond to Cl", "sort": "dissociative adsorption", "process": "Steps of this sort occur in chemical vapour and atomic layer deposition. These molecules and this surface are one of many combinations that were calculated for comparison, and need not be a working process.", "equation": "HfCl₄ → HfCl₃* + Cl*", "notation": "A star marks what is bound to the surface.", "surface": "bare monoclinic ZrO₂(-111)", "molecules": ["HfCl₄, hafnium tetrachloride"], "series": [{"series": "on several surfaces: HfCl₄ dissociates at its bond to Cl", "what_changes": "the surface", "here": "bare monoclinic ZrO₂(-111)"}, {"series": "on bare monoclinic ZrO₂(-111): MCl₄ dissociates at its bond to Cl", "what_changes": "the central atom M", "here": "Hf"}, {"series": "on bare monoclinic ZrO₂(-111): HfL₄ dissociates at its bond to L", "what_changes": "the ligand L", "here": "Cl"}, {"series": "on bare monoclinic ZrO₂(-111): HfCl₄ loses one Cl after another, the first as it arrives from the gas", "what_changes": "the number of ligands already lost", "here": 0}], "method": {"structures": "The slab was cut from the bulk crystal, with 3 trilayers, of which the lowest is held. Its back is bare and relaxed. The cell has r²SCAN+rVV10's own lattice constants. A learned potential (or in a few steps a rule) proposed the step's product, and r²SCAN+rVV10 in our DFT code relaxed it and the surface before the step. Lower forms may exist. The periodic cell is 11.97 by 12.18 Å at 114°, with about 10 Å of vacuum along z. For this record each method relaxed all but the 36 held atoms again, in that same cell, by our quasi-Newton optimiser on VASP's forces, to 0.015 eV/Å unless a doubt says otherwise.", "dft": "Plane-wave PAW DFT in VASP 6.6.1, with a cutoff of 520 eV, the Γ point alone, Gaussian smearing of 0.01 eV, a dipole correction, and no spin unless a note says so. A value is r²SCAN+rVV10's unless it names another method.", "vibrations": "Each method's force constants are from central differences of its forces, at ±0.03 Å, or ±0.015 Å for an H on C, N, O, F or another H. Only the atoms whose positions are listed move: the added and the reacting groups, some other groups whose bond to H the step stretches, shortens or turns, and some of the atoms that hold them. The others are held in place, and atoms that a translation of the slab relates share their constants.", "bands": "A band gathers nearby modes with one assignment, and gives their summed intensity and their mean wavenumber, weighted by the intensities of r²SCAN+rVV10's modes. Another method's modes, and those with every moving H replaced by D, are matched by overlap, and left out where that is poor. Modes under 300 cm⁻¹ aren't given, nor the slab's own, nor most that are dark because like groups move out of phase. A band's coupling is the kinetic energy that the held neighbours would have as free masses, as a share of its own. It's stated from 4%, where the band is less sure, and the band is left out from 8%, or from 30% for a ligand's own motion. Some that are given still lie among the slab's own phonons, and would mix with them.", "assignments": "Our code makes the assignments, by each bond's share of the potential energy and the bends' kinetic energies. Shares are rough for bends, and for bonds in a ring or a bridge, so a name with a share under half is unsure too. “On” lists a group's bonded neighbours, and a dash says nothing of a bond's order. Symmetric and antisymmetric compare a bridge's bonds to like atoms, and otherwise the like bonds of the atom that is named first. A skeletal bend changes the directions of the named atom's bonds to heavy atoms. Its share is scaled down above 1100 cm⁻¹, where such motion is mostly recoil. A force constant is the Cartesian one between the bond's two atoms, along the bond, and not a valence one.", "intensities": "An intensity is the usual double-harmonic one, per mole of cells, for only the named directions of the field. The normal one is from the slope of the whole cell's dipole, so it includes the slab's screening, and is that for a field in the vacuum. The in-plane one sums both directions, from PBEsol's Born charges by perturbation theory, with no dipole correction. These are rough on so few k-points, and what their sum misses zero by is taken off the slab's own heavy atoms. "}, "known_errors": ["Against 27 measured bands of groups on oxides and nitrides, mostly as powders or films, r²SCAN+rVV10's wavenumbers (with anharmonicity for stretches of H, and otherwise harmonic) are a median 1.5% off, or 27 cm⁻¹, with 11 too high. 25 are within 6%, and the worst is 9% off. Of 24 differences of 20 cm⁻¹ or more between like bands, 19 have the right sign, and their median error is 60%. 2 more measured bands couldn't be matched with a calculated one. 1 hadn't finished, and couldn't turn the verdict. That missed our marks, which were a median of 2.5%, nine in ten within 6%, four signs in five, and differences to 50%.", "Intensities weren't checked on surfaces. In 21 measured bands of 8 small gases, r²SCAN+rVV10's are a median 18% off, and lie between 0.7 and 1.6 times the measured ones, which are themselves unsure by 10 to 20%.", "On 10 structures, letting one more shell of atoms move moved the bands above 1200 cm⁻¹ by a median of under 0.1% (at most 0.9%), and moved or split the lower ones by a median 0.7% (at most 7.4%). The former's intensities of over 10 km/mol changed by a median of under 1% (at most 87%).", "On 10 structures, a cutoff of 800 eV with finer grids (or on a metal a finer k-mesh and semicore shells) moved the bands above 1200 cm⁻¹ by a median 0.4% (at most 0.9%), and moved or split the lower ones by a median 0.2% (at most 2.1%). The former's intensities of over 10 km/mol changed by a median 3% (at most 25%).", "Wavenumbers are unscaled, and are for this one structure at rest, with its periodic images moving in phase. Overtones, Fermi resonances, line widths, temperature, other conformers and sites, and coupling to groups that are held are all left out."], "after_the_step": {"moving_atoms": "HfZr₆O₂Cl₄", "modes_given": "2 of 39", "bands": [{"assignment": "Hf–O stretch of O on Hf and two Zr", "at": "O107", "share_percent": 41, "mixed_with": "skeletal bend at Zr on seven O (22%)", "modes": 1, "harmonic_per_cm": {"r²SCAN+rVV10": 678, "rev-vdW-DF2": 659, "PBEsol": 662}, "normal_intensity_km_per_mol": {"r²SCAN+rVV10": 110, "rev-vdW-DF2": 100, "PBEsol": 100}, "in_plane_intensity_km_per_mol": {"PBEsol": 380}, "bond_Å": {"r²SCAN+rVV10": 1.97, "rev-vdW-DF2": 1.98, "PBEsol": 1.972}, "force_constant_eV_per_Å2": 14.1}, {"assignment": "Hf–Cl stretch of Cl on Hf", "at": "Cl111", "coupling_percent": 5, "modes": 1, "harmonic_per_cm": {"r²SCAN+rVV10": 395, "rev-vdW-DF2": 385, "PBEsol": 388}, "normal_intensity_km_per_mol": {"r²SCAN+rVV10": 28, "rev-vdW-DF2": 23, "PBEsol": 19}, "in_plane_intensity_km_per_mol": {"PBEsol": 130}, "bond_Å": {"r²SCAN+rVV10": 2.319, "rev-vdW-DF2": 2.326, "PBEsol": 2.314}, "force_constant_eV_per_Å2": 15.6}], "strongest_left_out_for_their_coupling": ["Hf–O stretch of O on Hf and three Zr", "symmetric Zr–Cl stretch of Cl on two Zr", "skeletal bend at Hf on three Cl and two O", "antisymmetric Zr–O stretch of O on Hf and three Zr", "skeletal bend at Zr on Cl and six O"], "agreement": "rev-vdW-DF2's wavenumbers lie a mean 2.7% below r²SCAN+rVV10's. PBEsol's wavenumbers lie a mean 2.1% below r²SCAN+rVV10's.", "positions_Å": "Zr83 2.10 9.17 11.91; Zr89 2.70 13.18 12.19; Zr90 -3.61 9.48 12.25; Zr92 5.26 10.82 12.40; Zr97 -0.63 10.97 12.68; Zr98 5.19 7.19 12.71; O104 3.67 9.12 13.38; O107 1.19 10.14 13.66; Hf109 2.79 10.22 14.81; Cl110 -3.12 10.74 14.42; Cl111 2.25 8.94 16.66; Cl112 5.20 10.86 15.14; Cl113 2.40 12.67 14.94"}, "notes": ["No bands were calculated before the step, where the reacting site has only bare atoms."], "run_times": ["r²SCAN+rVV10 relaxation in VASP, after a rough warm-up in PBEsol (113 atoms): 1,139 s on 32 vCPUs (AMD EPYC).", "r²SCAN+rVV10 force constants and dipole derivatives by finite differences in VASP, after a rough warm-up in PBEsol, 4 runs (113 atoms): 2,910 to 11,895 s each on 32 vCPUs (AMD EPYC).", "rev-vdW-DF2 relaxation in VASP, after a rough warm-up in PBEsol (113 atoms): 2,192 s on 16 vCPUs (AMD EPYC).", "rev-vdW-DF2 force constants and dipole derivatives by finite differences in VASP, after a rough warm-up in PBEsol, 2 runs (113 atoms): 9,802 to 17,637 s each on 16 vCPUs (AMD EPYC, Intel Xeon).", "PBEsol relaxation in VASP, after a rough warm-up in PBEsol (113 atoms): 1,525 s on 16 vCPUs (AMD EPYC).", "PBEsol force constants and dipole derivatives by finite differences in VASP, after a rough warm-up in PBEsol, 2 runs (113 atoms): 5,200 to 9,554 s each on 16 vCPUs (AMD EPYC, Intel Xeon).", "PBEsol Born charges by perturbation theory in VASP, after a rough warm-up in PBEsol (113 atoms): 25,060 s on 16 vCPUs (AMD EPYC)."]}